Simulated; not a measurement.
{"conductor": "Ru2Si (space group Pnma)", "space_group": "Pnma (62)", "shape": "a free-standing (100) film with both faces ending in Ru that, as cut, lies 0.18 Å above the next layer, of Si", "atoms_in_the_bare_cut's_repeat": "Ru10Si6", "nominal_thickness_nm_at_r²SCAN's_lattice": 0.7, "series": ["The (100) films of Ru2Si (space group Pnma) with both faces ending in Ru that, as cut, lies 0.18 Å above the next layer, of Si", "Conductors' bare films of about 0.7 nm in thickness"], "about": "The ballistic conductance counts the channels that are open along the current, with the atoms at rest. It's the most that this perfect periodic structure could pass, with ideal contacts, and isn't a resistivity: a real line conducts far less once it's longer than a mean free path, and roughness can scatter its surface's states most.", "method": "Plane-wave PAW DFT in VASP, in r²SCAN, PBEsol, RPBE and PBEsol+SOC, at 450 eV, with the datasets Si and Ru_pv, about 15 Å of vacuum and no dipole correction. The structure is r²SCAN's, and in PBEsol and RPBE it's scaled evenly to that method's own bulk volume, without being relaxed again. PBEsol+SOC adds spin–orbit coupling to PBEsol's converged potential, without further self-consistency. The self-consistent run, which gives the work function, has a Gaussian smearing of 0.06 eV, and k-points that span 60 Å or more. In its fixed potential we took the bands and their slopes at 84 k-points in r²SCAN. Our own script then continued each level linearly across its cell of that mesh, found the chemical potential at 300 K, and averaged the number of open channels over the electrons' energies. The bulk's values are calculated likewise, along the same direction. The nominal thickness is that of a layer that holds the conductor's atoms at the bulk's mean volume for an atom. The excess energy is at 0 K, over as much of the bulk crystal as its atoms make, with the rest as diamond Si. That is a lower bound, as the conductor may form a richer compound before it can stand beside that element. 1 fΩ m² is 10⁻¹⁵ Ω m², and one quantum is 77.5 µS.", "structure_found_by": "It's a flat cut through the crystal. It keeps r²SCAN's bulk lattice along its plane, in the shortest repeat. PBEsol relaxed all its atoms, both as cut and from a shaken start with no symmetry. The shaken one ended no lower, to within 6 meV, so r²SCAN then relaxed the other. Longer repeats and other packings weren't searched, so it needn't be the lowest form, and a real film might reconstruct or break up. r²SCAN's relaxation has 0.1 eV of smearing, and k-points that span 40 Å or more. With those it also tried a start with parallel moments and one with mixed signs. The cell is 0.003 eV lower with moments, so it was relaxed again with them, and the other methods start from those. Each method's final run also started from larger moments, whose state is taken, with no further relaxation, if it's over 3 meV lower. Another magnetic order may be lower still.", "tests": "Our sums gave free electrons' exact conductance within 1% in one, two and three dimensions, but they can miscount at a node or a small gap, usually upwards, unless the mesh there is very fine. Several metals' bulk conductances are within about 1% of those that a second code, our DFT code, gave by another method, and CoSi's and CuAl2's within 3%. A finer mesh moved most tested bulks' by at most about 1%. In seven films, of Cu, Ru, Mo, NiAl, MoP, CoSi and NbAs, a cutoff of 600 eV, 5 Å more vacuum, denser k-points or a finer mesh for the bands moved r²SCAN's conductance by at most 1.1%, its excess energy by 0.4% and its work function by 0.03 eV (0.7%). ", "lab_check": "The conductance hasn't been checked against measurements. The work functions missed our check, on 24 clean faces of ten elements, in films of 1.5 nm or more, against Derry, Kern and Worth's recommended values (as arXiv:1902.07811 quotes them). On average r²SCAN's were 0.28 eV (5.9%) off, PBEsol's 0.20 eV (4.2%) and RPBE's 0.41 eV (8.7%), mostly too low, where our mark was 5%. Their changes between faces were 38 to 43% off, against a mark of 35%, though about 89% had the right sign.", "doubts": ["Some of these results are doubtful; see the notes after them."], "results": {"r²SCAN": {"ballistic_conductance_along": {"[010]": {"in_quanta_of_2e2_over_h_per_nm_of_width": 6.89, "per_area_of_the_cross_section_per_fOhm_m2": 0.76, "the_bulk's_per_fOhm_m2": 0.754, "over_the_bulk's": 1.01, "quanta_with_the_chemical_potential_shifted_by_eV": {"-0.2": 7.37, "-0.1": 6.95, "+0.1": 6.91, "+0.2": 6.09}, "percent_in_the_up_spin": 54}, "[001]": {"in_quanta_of_2e2_over_h_per_nm_of_width": 2.89, "per_area_of_the_cross_section_per_fOhm_m2": 0.318, "the_bulk's_per_fOhm_m2": 0.542, "over_the_bulk's": 0.588, "quanta_with_the_chemical_potential_shifted_by_eV": {"-0.2": 3.34, "-0.1": 3.02, "+0.1": 3.16, "+0.2": 3.29}, "percent_in_the_up_spin": 65}}, "density_of_states_at_the_chemical_potential_per_eV_and_atom_of_the_conductor": 0.886, "the_bulk's_density_of_states": 0.721, "work_function_eV": 4.55, "excess_energy_eV_per_atom": 0.465, "excess_energy_per_nominal_surface_J_m2": 2.01, "moments_in_the_atoms'_spheres_muB": {"least": -0.01, "most": 0.21, "sum": 0.96}}, "PBEsol": {"lengths_scaled_by": 0.9958, "ballistic_conductance_along": {"[010]": {"in_quanta_of_2e2_over_h_per_nm_of_width": 7.14, "per_area_of_the_cross_section_per_fOhm_m2": 0.791, "the_bulk's_per_fOhm_m2": 0.751, "over_the_bulk's": 1.05, "quanta_with_the_chemical_potential_shifted_by_eV": {"-0.2": 7.42, "-0.1": 6.82, "+0.1": 7.54, "+0.2": 5.73}}, "[001]": {"in_quanta_of_2e2_over_h_per_nm_of_width": 3.28, "per_area_of_the_cross_section_per_fOhm_m2": 0.363, "the_bulk's_per_fOhm_m2": 0.547, "over_the_bulk's": 0.664, "quanta_with_the_chemical_potential_shifted_by_eV": {"-0.2": 3.79, "-0.1": 2.86, "+0.1": 3.75, "+0.2": 2.85}}}, "density_of_states_at_the_chemical_potential_per_eV_and_atom_of_the_conductor": 1.01, "the_bulk's_density_of_states": 0.737, "work_function_eV": 4.62, "excess_energy_eV_per_atom": 0.502, "excess_energy_per_nominal_surface_J_m2": 2.19, "moments_in_the_atoms'_spheres_muB": "none"}, "RPBE": {"lengths_scaled_by": 1.0103, "ballistic_conductance_along": {"[010]": {"in_quanta_of_2e2_over_h_per_nm_of_width": 7.05, "per_area_of_the_cross_section_per_fOhm_m2": 0.77, "the_bulk's_per_fOhm_m2": 0.739, "over_the_bulk's": 1.04, "quanta_with_the_chemical_potential_shifted_by_eV": {"-0.2": 7.32, "-0.1": 6.66, "+0.1": 7.3, "+0.2": 5.38}}, "[001]": {"in_quanta_of_2e2_over_h_per_nm_of_width": 3.22, "per_area_of_the_cross_section_per_fOhm_m2": 0.352, "the_bulk's_per_fOhm_m2": 0.533, "over_the_bulk's": 0.66, "quanta_with_the_chemical_potential_shifted_by_eV": {"-0.2": 3.65, "-0.1": 2.74, "+0.1": 3.61, "+0.2": 2.75}}}, "density_of_states_at_the_chemical_potential_per_eV_and_atom_of_the_conductor": 1.08, "the_bulk's_density_of_states": 0.802, "work_function_eV": 4.4, "excess_energy_eV_per_atom": 0.398, "excess_energy_per_nominal_surface_J_m2": 1.69, "moments_in_the_atoms'_spheres_muB": "none"}, "PBEsol+SOC": {"lengths_scaled_by": 0.9958, "ballistic_conductance_along": {"[010]": {"in_quanta_of_2e2_over_h_per_nm_of_width": 6.92, "per_area_of_the_cross_section_per_fOhm_m2": 0.766, "the_bulk's_per_fOhm_m2": 0.728, "over_the_bulk's": 1.05, "quanta_with_the_chemical_potential_shifted_by_eV": {"-0.2": 7.28, "-0.1": 6.76, "+0.1": 6.95, "+0.2": 5.66}}, "[001]": {"in_quanta_of_2e2_over_h_per_nm_of_width": 3.03, "per_area_of_the_cross_section_per_fOhm_m2": 0.335, "the_bulk's_per_fOhm_m2": 0.511, "over_the_bulk's": 0.656, "quanta_with_the_chemical_potential_shifted_by_eV": {"-0.2": 3.46, "-0.1": 2.54, "+0.1": 3.35, "+0.2": 2.6}}}, "density_of_states_at_the_chemical_potential_per_eV_and_atom_of_the_conductor": 1.01, "the_bulk's_density_of_states": 0.729}}, "agreement_on_the_conductance_per_area": {"[010]": {"range_across_methods_as_percent_of_their_mean": 4, "it_is": "within 3% of the bulk's in at least one method"}, "[001]": {"range_across_methods_as_percent_of_their_mean": 13, "it_is": "below the bulk's in every method"}}, "inside_the_film": {"about": "In r²SCAN. The shares of the conductance along [010] weigh each state by its projections on the atoms' spheres, which favour d orbitals.", "layers": 16, "spacings_of_the_top_layers_in_the_bulk_and_here_A": [[0.176, 0.399], [0.523, 0.291], [0.176, 0.307]], "percent_of_the_conductance_by_layer_from_the_top": [["Ru", 10.1], ["Si", 0.9], ["Si", 0.5], ["Ru", 12.6], ["Ru", 7.7], ["Ru", 11.2], ["Ru", 6.6], ["Si", 0.4], ["Si", 0.4], ["Ru", 6.6], ["Ru", 11.2], ["Ru", 7.7], ["Ru", 12.6], ["Si", 0.5], ["Si", 0.9], ["Ru", 10.1]]}, "structure_in_r²SCAN": {"repeat_A": [[4.0088, 0.0, 0.0], [0.0, 7.3983, 0.0]], "currents'_directions": {"[010]": [1.0, 0.0, 0.0], "[001]": [0.0, 1.0, 0.0]}, "atoms_A": [["Ru", 3.007, 6.918, 7.556], ["Si", 3.007, 4.57, 7.955], ["Si", 1.002, 8.047, 8.246], ["Ru", 1.002, 3.153, 8.552], ["Ru", 1.002, 5.704, 9.123], ["Ru", 3.007, 9.054, 9.315], ["Ru", 3.007, 4.184, 10.285], ["Si", 3.007, 6.699, 10.103], ["Si", 1.002, 10.398, 10.997], ["Ru", 1.002, 7.883, 10.815], ["Ru", 1.002, 5.355, 11.785], ["Ru", 3.007, 9.403, 11.977], ["Ru", 3.007, 6.852, 12.548], ["Si", 3.007, 4.348, 12.854], ["Si", 1.002, 8.269, 13.145], ["Ru", 1.002, 3.219, 13.544]], "their_moments_muB": [0.09, 0.0, 0.0, 0.26, 0.05, 0.1, 0.0, 0.0, 0.0, 0.0, 0.1, 0.05, 0.26, 0.0, 0.0, 0.09]}, "notes_on_the_results": {"doubts": ["It has moments in r²SCAN, unlike the bulk in these runs. r²SCAN tends to overestimate a metal's moments, so they may be too large or spurious.", "The methods differ by over half on the largest moment, which is part of their spread."]}, "run_times": ["r²SCAN relaxation of a bulk crystal, in VASP, 4 runs (2 to 12 atoms): 14 to 677 s each on 16 vCPUs (AMD EPYC, Intel Xeon).", "r²SCAN bands of a bulk crystal, in VASP (12 atoms): 1,125 s on 32 vCPUs (AMD EPYC).", "PBEsol relaxation of a bulk crystal, in VASP, which ended unfinished (12 atoms): 530 s on 16 vCPUs (Intel Xeon).", "PBEsol relaxation of a bulk crystal, in VASP, 3 runs (2 to 12 atoms): 5 to 168 s each on 16 vCPUs (AMD EPYC, Intel Xeon).", "PBEsol bands of a bulk crystal, in VASP (12 atoms): 835 s on 32 vCPUs (AMD EPYC).", "RPBE relaxation of a bulk crystal, in VASP, 4 runs (2 to 12 atoms): 10 to 547 s each on 16 vCPUs (AMD EPYC, Intel Xeon).", "RPBE bands of a bulk crystal, in VASP (12 atoms): 898 s on 32 vCPUs (Intel Xeon).", "PBEsol bands with spin–orbit coupling of a bulk crystal, in VASP (12 atoms): 3,852 s on 32 vCPUs (AMD EPYC).", "PBEsol relaxation of a film, in VASP, 2 runs (16 atoms): 1,088 to 1,211 s each on 16 vCPUs (AMD EPYC).", "r²SCAN relaxation of a film, in VASP, 2 runs (16 atoms): 1,322 to 1,800 s each on 16 vCPUs (AMD EPYC).", "r²SCAN single point of a film, in VASP, 3 runs (16 atoms): 791 to 2,069 s each on 16 vCPUs (AMD EPYC).", "r²SCAN bands of a film, in VASP (16 atoms): 4,351 s on 16 vCPUs (Intel Xeon).", "r²SCAN single point of a bulk crystal, in VASP, 2 runs (2 to 12 atoms): 27 to 561 s each on 16 vCPUs (AMD EPYC, Intel Xeon).", "PBEsol bands of a film, in VASP (16 atoms): 2,480 s on 16 vCPUs (Intel Xeon).", "PBEsol single point of a film, in VASP (16 atoms): 699 s on 16 vCPUs (Intel Xeon).", "PBEsol single point of a bulk crystal, in VASP, 2 runs (2 to 12 atoms): 9 to 638 s each on 16 vCPUs (AMD EPYC, Intel Xeon).", "RPBE bands of a film, in VASP (16 atoms): 2,303 s on 16 vCPUs (Intel Xeon).", "RPBE single point of a film, in VASP (16 atoms): 1,572 s on 16 vCPUs (AMD EPYC).", "RPBE single point of a bulk crystal, in VASP, 2 runs (2 to 12 atoms): 9 to 591 s each on 16 vCPUs (AMD EPYC).", "PBEsol bands with spin–orbit coupling of a film, in VASP (16 atoms): 3,708 s on 16 vCPUs (Intel Xeon)."]}